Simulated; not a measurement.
{"title": "A matched pair for the selective deposition of Ru: Ru(EtCp)₂, with BuNH₂ as the inhibitor, on Ru(0001) and on SiOCH", "precursor": "Ru(EtCp)₂ [bis(ethylcyclopentadienyl)ruthenium]", "inhibitor": "BuNH₂ [butylamine]", "co-reactant": "H₂ [hydrogen]", "series": ["Selective deposition: Ru(EtCp)₂ [bis(ethylcyclopentadienyl)ruthenium], after each inhibitor, on two surfaces. The first is bare Ru(0001), and the second is methylated amorphous SiO₂ (a model of SiOCH), with 2.8 Si–CH₃ and 1.4 OH per nm²"], "method": "Plane-wave PAW DFT, on periodic slabs. Learned potentials quenched any glass and proposed the poses and paths, and r²SCAN+rVV10 refined the lowest, so it gives the structures, bond lengths and charges. The other functionals' energies are single points on those structures, with hybrids only where the slab has a gap. A lower pose or path may exist, and only a few sorts of first reaction were searched. On a layer those were up to three sorts at what is left of the surface, and one attack on the inhibitor.", "known_errors": "Such calculations failed our test of whether they predict a measured selectivity. A kinetic rule, which we fixed beforehand, turned their energies into a call of growth on one surface, on the other, or with no selectivity. It was right for 22 of 50 published cases (44%), where always saying “no selectivity” is right for 25. Of the 25 selective cases it got 6 and had 3 backwards, and it called 9 of the other 25 selective. Where all the functionals agreed it was right for 19 of 38. On 24 further cases it got 11, as does that same guess. This tests the slabs, the energies and that rule together, and says nothing of any one energy's accuracy. The simpler comparisons of rates that are given here weren't tested themselves, and neither they nor the methods' agreement should be read as a forecast of whether or where a film grows. Each surface is one small, ideal patch, which is taken to stay as it is. A rate is that of the most reactive site that was found, however scarce, so a face with few such sites can seem as reactive as one with many. Steps, grain boundaries, dirt, later reactions, the precursor's decomposition in the gas and the growth of nuclei are left out, so a ratio of first steps' rates isn't a film's selectivity. This method's transition states missed our check against measurements: r²SCAN+rVV10 put 18 of 19, mostly of small molecules on silicon and metals, lower against the gas than experiments do, and was off by 0.38 eV on average (76% of their mean size, or 3.7 decades in a rate at 250 °C), and rev-vdW-DF2 by 0.30 eV (59%). A second check judged r²SCAN+rVV10's mean errors by pass marks that we fixed beforehand. Its measurements are mostly of small molecules, and its desorptions mostly of weakly bound ones, near 200 K. The 55 free-energy barriers to desorption from metals were 22% off, mostly too high, which passes, but is no better than guessing one value for all (rev-vdW-DF2 was 30% off, mostly too low, and misses). Without Au and Ag r²SCAN+rVV10's error is 32%, which would miss. The 31 on bare oxides and graphite were 18% off, which passes (rev-vdW-DF2 was 29% off, and misses). The 20 prefactors of desorption were 1.5 decades off, mostly too high, which only just passes, but is no better than guessing one value for all. The 16 free-energy barriers to a first reaction on metals were 26% off, mostly too low, which misses (rev-vdW-DF2 was 26% off, mostly too low, and misses). The 14 free-energy barriers to a layer's decomposition on metals were 51% off, mostly too high, which misses, and is no better than guessing one value for all (rev-vdW-DF2 was 50% off, and misses). The worst was four times too high, in a perfect layer that left its fragments no free site, and 3 more layers gave no value. The 10 chances that a precursor reacts at a collision were 4.2 decades off, too high in 8, which misses, and is no better than guessing one value for all (rev-vdW-DF2 was 4.0 decades off, too high in 8, and misses). About half of those references are our estimates from the dose that saturates a face, whereas the calculation is for its best site. The 12 chances that H₂ or CH₄ reacts at a collision with a metal were 1.6 decades off, too high in 12, which passes (rev-vdW-DF2 was 1.0 decades off, too high in 10, and passes). The 43 full layers' densities were 27% off, which misses. On metals the outcome was right for 42 of 43 molecules that react on heating, and 18 of 27 that leave whole, which misses. Another 5 of its slowest cases hadn't ended. No rate was checked for a precursor of Mo, Ru or Hf, on a native oxide, or for any precursor on a layer. The SiOCH slab may not be in its lowest form. ", "definitions": "Energies are electronic ones, in eV, with no zero-point term. A binding energy, a top and a reaction energy count from the surface and the molecule apart, and are negative where they lie lower. A reaction's top is its highest saddle, or what stands in for one, and its products may lie higher still. Its barrier is that top above the whole molecule's bound state, as it's given. No barrier was searched between that state and the gas or a path's start, so the desorption barrier is taken as the binding's size. A reaction's values are those of the site where its path was followed, and its product may lie lower at another. A table of the fastest reaction's rates takes each method's own fastest at each temperature. But on a layer each reaction's way in from the gas was followed too, and gives the top where it's the harder step. A layer's loss counts from the intact layer, with any co-reactant apart. It's that of one of the better-held molecules, so a weaker one may go sooner, and the last ones later. A method that has no value for it is given r²SCAN+rVV10's in the fates. Those and the uptakes are a freshly dosed layer's, before any co-reactant. A star marks what is bound to the surface, and ·H a molecule or ligand that has taken up a hydrogen.", "rates": {"about": "Rates are by transition-state theory, from each named method's energies on r²SCAN+rVV10's structures, with a value for each temperature. The spread is the range of the methods' logarithms. rev-vdW-DF2 and optB88-vdW are close kin, so their agreement shows little. Gases are ideal, with their translation, rigid rotation, symmetry number and spin. Calculated vibrations are r²SCAN+rVV10's harmonic ones, of the whole molecule and of the surface's light atoms that it engages. A small imaginary one counts as real, and any under 50 cm⁻¹ is raised to that. Estimated vibrations come from a rule of ours, which turns a gas's rigid motions into soft vibrations and is fitted to calculated ones, so their prefactors are only typical ones. On 919 calculated states, most of them outside that fit, it misses the free energy's thermal part by 12% on average (about 13-fold in a rate at 280 °C), and by far more with bulky ligands, so it's shifted to match a like calculated state where there is one. For a bulky precursor that is bonded or reacting on an insulator's layer, that shift instead comes from fits of ours to how tightly its structure is held, made on about 4,000 calculated states. With each face left out in turn, they miss those states' thermal part by 5% on average (about threefold in a rate at 250 °C). They're less sure in the most crowded states, and at a top that is no saddle. On a conductor's layer the same fits are used, and are less sure, since they were made on insulators. They're corrected there by half of their mean miss on the clean face, for that precursor or else for others. Every site is taken to cover 0.2 nm², to match the calculated one, to ignore its neighbours and to trap each molecule that strikes it while it's empty. Desorption follows from that by detailed balance. “At once” marks a constant over kT/h, about 10¹³ s⁻¹, where this theory fails and no spread is given. A reaction's rate is how fast an unreacted site is converted for good, if that were its only reaction. A product can fall back until its by-product leaves, or until a further step uses it up, which is assumed to take a second. Only the time that a site spends unreacted is counted, so a rate can exceed that step's. A layer's group that leaves as a molecule counts as lost only once it's in the gas. An H atom that splits off an arriving molecule on a metal is assumed not to return. The rate includes the wait for a molecule, so it can't exceed the collisions, and methods that all reach that limit may still differ on the barrier. Tunnelling, other conformers and a weakly bound molecule's free gliding are left out, so the spread isn't the whole error. These are single steps on an ideal face, and not rates of growth.", "celsius": [150, 250, 350], "pressures_Pa": {"precursor": 10, "inhibitor": 100, "co-reactant": 100}}, "surfaces": {"Ru(0001)": {"is": "bare Ru(0001)", "work_function_eV": {"r²SCAN+rVV10": 5.15}}, "SiOCH": {"is": "methylated amorphous SiO₂ (a model of SiOCH), with 2.8 Si–CH₃ and 1.4 OH per nm²", "note": "This is one patch of 1.5 nm² of one glass, whose sites differ from each other and from other patches'. It has strained small rings, and hollows about 5 Å deep. Its methyls are all on top, where a real low-k film also has them inside, and often pores.", "slab's_band_edges_from_the_vacuum_eV": {"r²SCAN+rVV10": {"highest_filled": -7.73, "lowest_empty": -1.43}, "HSE06-D3(BJ)": {"highest_filled": -8.57, "lowest_empty": -1.24}}}}, "precursor_on_the_clean_surfaces": {"Ru(0001)": {"cell": "1.01 nm², 64 atoms before the gas, 3×3 k-points and 510 eV", "doubts": ["Some of these results are doubtful; see the notes after them."], "whole_molecule": {"held_by": "3 bonds between its Ru and the face's Ru and 5 bonds between its C and the face's Ru", "shortest_distances_Å": {"its Ru to the face's Ru": 2.56, "its C to the face's Ru": 2.14}, "its_most_stretched_bond": "Ru–C, by 114%", "bader_charge_of_the_bound_molecule_e": -0.38, "binding_energy_eV": {"r²SCAN+rVV10": -3.15, "rev-vdW-DF2": -2.7, "optB88-vdW": -2.62, "spread": "0.53 eV (17%)"}, "vibrations": "calculated", "desorption": {"log10_prefactor_per_second_at_250_C": 18.1, "log10_rate_constant_per_second": {"r²SCAN+rVV10": [-20.3, -13.0, -8.0], "rev-vdW-DF2": [-15.0, -8.6, -4.3], "optB88-vdW": [-14.0, -7.9, -3.7], "spread": [6.3, 5.1, 4.3]}}}, "fastest_reaction_by_r²SCAN+rVV10_at_250_C": {"equation": "Ru(EtCp)₂ → C₁₄H₁₇Ru* + H*, by C–H scission", "doubts": ["Its top is the highest structure on the lowest way through all that DFT's search calculated, and may be no true saddle.", "Some of these results are doubtful; see the notes after them."], "sort": "scission of one of its C–H bonds", "lengths_at_its_top_Å": {"C–H, parting": 1.44}, "bader_charge_of_the_gas's_atoms_at_its_end_e": -0.59, "barrier_eV": {"r²SCAN+rVV10": 0.21, "rev-vdW-DF2": 0.18, "optB88-vdW": 0.22, "spread": "0.04 eV (19%)"}, "reaction_energy_eV": {"r²SCAN+rVV10": -3.94, "rev-vdW-DF2": -3.44, "optB88-vdW": -3.31, "spread": "0.63 eV (16%)"}, "vibrations": "calculated", "log10_prefactor_per_second_at_250_C": 13.0, "notes_on_the_results": {"doubts": ["An approximate top stands in for its transition state, so its rate is rough.", "On its path the molecule comes near its periodic image, so the values include that contact."]}}, "log10_rate_of_the_fastest_reaction_per_site_per_second": {"r²SCAN+rVV10": [4.2, 4.1, 4.1], "rev-vdW-DF2": [4.2, 4.1, 4.1], "optB88-vdW": [4.2, 4.1, 4.1], "spread": [0.0, 0.0, 0.0]}, "other_reactions": [{"equation": "Ru(EtCp)₂ → Ru(EtCp)* + EtCp*", "no_result": "DFT followed it, but its top, its product or its rate was unsound, so its values are left out. As calculated it wasn't clearly faster than those that are given, though it might be."}], "notes_on_the_results": {"doubts": ["The bound molecule comes within 2.3 Å of its periodic image, so its energy includes that contact.", "The bound molecule has a bond far longer than in the gas (Ru–C, by 114%), so it's only loosely called whole. Its binding, and the barriers that count from it, are those of a molecule that has already opened or partly come apart."]}}, "SiOCH": {"cell": "1.45 nm², 109 atoms before the gas, 1×1 k-points and 540 eV", "whole_molecule": {"held_by": "no bond or hydrogen bond, going by distances", "shortest_distances_Å": {"its C to the face's H": 2.1}, "bader_charge_of_the_bound_molecule_e": 0.03, "binding_energy_eV": {"r²SCAN+rVV10": -0.84, "rev-vdW-DF2": -0.77, "optB88-vdW": -1.1, "HSE06-D3(BJ)": -0.97, "ωB97M-V": -0.9, "spread": "0.33 eV (39%)"}, "vibrations": "calculated", "desorption": {"log10_prefactor_per_second_at_250_C": 17.3, "log10_rate_constant_per_second": {"r²SCAN+rVV10": [8.6, 10.3, 11.4], "rev-vdW-DF2": [9.3, 10.9, 11.9], "optB88-vdW": [5.5, 7.8, 9.3], "HSE06-D3(BJ)": [7.0, 9.0, 10.3], "ωB97M-V": [7.8, 9.6, 10.8], "spread": [3.8, 3.1, 2.6]}}}, "fastest_reaction_by_r²SCAN+rVV10_at_250_C": {"equation": "O–H* + Ru(EtCp)₂ → O–Ru(EtCp)* + EtCpH", "doubts": ["Some of these results are doubtful; see the notes after them."], "sort": "exchange of its EtCp with the face's O–H", "lengths_at_its_top_Å": {"O–H, parting": 1.24, "H–C, forming": 1.35, "Ru–O, forming": 2.17}, "barrier_eV": {"r²SCAN+rVV10": 2.02, "rev-vdW-DF2": 1.98, "optB88-vdW": 1.91, "HSE06-D3(BJ)": 2.21, "ωB97M-V": 2.35, "spread": "0.44 eV (22%)"}, "reaction_energy_with_the_by_product_in_the_gas_eV": {"r²SCAN+rVV10": 1.98, "rev-vdW-DF2": 1.89, "optB88-vdW": 1.57, "HSE06-D3(BJ)": 1.96, "ωB97M-V": 2.02, "spread": "0.45 eV (23%)"}, "desorption_barrier_of_the_by_product_eV": {"r²SCAN+rVV10": 1.73, "rev-vdW-DF2": 1.62, "optB88-vdW": 1.71, "HSE06-D3(BJ)": 1.57, "ωB97M-V": 1.57, "spread": "0.16 eV (9%)"}, "vibrations": "calculated", "log10_prefactor_per_second_at_250_C": 12.2, "notes_on_the_results": {"doubts": ["A stretch of its way has no located saddle, and a higher one may lie there."]}}, "log10_rate_of_the_fastest_reaction_per_site_per_second": {"r²SCAN+rVV10": [-18.6, -14.5, -11.5], "rev-vdW-DF2": [-17.8, -13.6, -10.9], "optB88-vdW": [-13.9, -10.6, -8.3], "HSE06-D3(BJ)": [-18.7, -14.3, -11.4], "ωB97M-V": [-19.5, -15.1, -12.5], "spread": [5.6, 4.5, 4.2]}}}, "inhibitor_on_the_clean_surfaces": {"Ru(0001)": {"cell": "1.01 nm², 64 atoms before the gas, 3×3 k-points and 510 eV", "whole_molecule": {"held_by": "1 bond between its N and the face's Ru", "shortest_distances_Å": {"its N to the face's Ru": 2.21}, "bader_charge_of_the_bound_molecule_e": 0.09, "binding_energy_eV": {"r²SCAN+rVV10": -1.85, "rev-vdW-DF2": -1.6, "optB88-vdW": -1.65, "spread": "0.25 eV (14%)"}, "vibrations": "calculated", "desorption": {"log10_prefactor_per_second_at_250_C": 18.1, "log10_rate_constant_per_second": {"r²SCAN+rVV10": [-3.1, 1.0, 3.7], "rev-vdW-DF2": [-0.2, 3.3, 5.7], "optB88-vdW": [-0.7, 2.9, 5.3], "spread": [2.9, 2.3, 2.0]}}}, "fastest_reaction_by_r²SCAN+rVV10_at_250_C": {"equation": "BuNH₂ → C₄H₁₀N* + H*, by C–H scission", "doubts": ["Some of these results are doubtful; see the notes after them."], "sort": "scission of one of its C–H bonds", "lengths_at_its_top_Å": {"C–H, parting": 1.55}, "bader_charge_of_the_gas's_atoms_at_its_end_e": -0.46, "barrier_eV": {"r²SCAN+rVV10": 0.59, "rev-vdW-DF2": 0.6, "optB88-vdW": 0.72, "spread": "0.13 eV (22%)"}, "vibrations": "calculated", "log10_prefactor_per_second_at_250_C": 12.8, "notes_on_the_results": {"doubts": ["By r²SCAN+rVV10 at 250 °C its H could return within a second, so its rate holds only if that H is carried off."]}}, "log10_rate_of_the_fastest_reaction_per_site_per_second": {"r²SCAN+rVV10": [5.5, 5.4, 5.4], "rev-vdW-DF2": [5.5, 5.4, 5.4], "optB88-vdW": [5.3, 5.4, 5.4], "spread": [0.2, 0.0, 0.0]}, "other_reactions": [{"equation": "BuNH₂ → C₄H₁₀N* + H*, by N–H scission"}]}, "SiOCH": {"cell": "1.45 nm², 109 atoms before the gas, 1×1 k-points and 540 eV", "whole_molecule": {"held_by": "1 hydrogen bond between its N and the face's H and 1 hydrogen bond between its H and the face's O", "shortest_distances_Å": {"its N to the face's H": 1.64, "its H to the face's O": 2.2}, "bader_charge_of_the_bound_molecule_e": 0.09, "binding_energy_eV": {"r²SCAN+rVV10": -1.05, "rev-vdW-DF2": -1.03, "optB88-vdW": -1.24, "HSE06-D3(BJ)": -1.12, "ωB97M-V": -1.04, "spread": "0.21 eV (20%)"}, "vibrations": "calculated", "desorption": {"log10_prefactor_per_second_at_250_C": 17.9, "log10_rate_constant_per_second": {"r²SCAN+rVV10": [6.6, 8.8, 10.3], "rev-vdW-DF2": [6.8, 8.9, 10.4], "optB88-vdW": [4.3, 6.9, 8.7], "HSE06-D3(BJ)": [5.7, 8.1, 9.6], "ωB97M-V": [6.7, 8.9, 10.3], "spread": [2.5, 2.0, 1.7]}}}, "fastest_reaction_by_r²SCAN+rVV10_at_250_C": {"equation": "OH* + BuNH₂ → C₄H₁₀N* + H₂O", "sort": "condensation of its N–H with the face's O–H group", "lengths_at_its_top_Å": {"N–H, parting": 1.32, "Si–O, parting": 1.98, "H–O, forming": 1.19, "Si–N, forming": 1.83}, "barrier_eV": {"r²SCAN+rVV10": 1.54, "rev-vdW-DF2": 1.52, "optB88-vdW": 1.56, "HSE06-D3(BJ)": 1.61, "ωB97M-V": 1.57, "spread": "0.09 eV (6%)"}, "desorption_barrier_of_the_by_product_eV": {"rev-vdW-DF2": 0.4, "optB88-vdW": 0.44, "HSE06-D3(BJ)": 0.41, "ωB97M-V": 0.39}, "vibrations": "calculated", "log10_prefactor_per_second_at_250_C": 12.5}, "log10_rate_of_the_fastest_reaction_per_site_per_second": {"r²SCAN+rVV10": [-6.1, -5.0, -4.2], "rev-vdW-DF2": [-6.0, -4.9, -4.2], "optB88-vdW": [-5.2, -3.3, -2.8], "HSE06-D3(BJ)": [-6.2, -4.9, -4.2], "ωB97M-V": [-6.6, -5.4, -4.5], "spread": [1.4, 2.1, 1.7]}, "other_reactions": [{"equation": "BuNH₂ → C₄H₁₀N* + H*, by N–H scission, opening one of the face's Si–O bonds", "notes_on_the_results": {"doubts": ["At 250 °C its product mostly falls back.", "A path with a saddle 0.22 eV lower was passed over, for its poorer product or its other stages."]}}]}}, "inhibitor_layers": {"Ru(0001)": {"form": "a layer of C₄H₁₀N from BuNH₂, held by C–Ru and N–Ru bonds (BuNH₂ → C₄H₁₀N* + ½ H₂)", "molecules_in_the_cell": 4, "molecules_per_nm2": 2.5, "height_Å": 4.2, "bonds_to_the_face": {"C–Ru": {"for_each_molecule": 1.0, "mean_Å": 2.17}, "N–Ru": {"for_each_molecule": 1.0, "mean_Å": 2.19}}, "share_of_the_face_hidden_from_above": 0.8, "widest_opening_from_above_Å": 2.3, "widest_opening_with_one_missing_Å": 4.7, "energy_of_adding_the_first_eV": {"r²SCAN+rVV10": -1.46, "rev-vdW-DF2": -1.25, "optB88-vdW": -1.18, "spread": "0.28 eV (19%)"}, "loss_by_heat": {"equation": "C₄H₁₀N* → C₄H₉N + H*", "doubts": ["Some of these results are doubtful; see the notes after them."], "top_eV": {"r²SCAN+rVV10": 0.69, "rev-vdW-DF2": 0.67, "optB88-vdW": 0.84, "spread": "0.17 eV (25%)"}, "note": "In r²SCAN+rVV10 its top is crossed far faster than this, and the rate is set by the escape of what leaves.", "reaction_energy_with_the_by_product_adsorbed_eV": {"r²SCAN+rVV10": -0.05, "rev-vdW-DF2": -0.06, "optB88-vdW": 0.08, "spread": "0.14 eV"}, "reaction_energy_with_the_by_product_in_the_gas_eV": {"r²SCAN+rVV10": 1.7, "rev-vdW-DF2": 1.5, "optB88-vdW": 1.64, "spread": "0.20 eV (12%)"}, "vibrations": "calculated", "log10_rate_per_molecule_per_second": {"r²SCAN+rVV10": [-1.1, 2.8, 5.4], "rev-vdW-DF2": [1.2, 4.7, 7.0], "optB88-vdW": [1.1, 4.6, 6.8], "spread": [2.3, 1.9, 1.6]}, "notes_on_the_results": {"doubts": ["The layer is crowded, in that its weakest molecule gains 0.6 eV less than a lone one in r²SCAN+rVV10. Any one molecule's loss can relieve that, so a fast loss may only thin the layer.", "Its molecules also rest on the face by a fully bonded N, O or S. Scissions at that atom weren't searched, so the layer may go far sooner than this."]}}, "loss_by_H₂": {"equation": "C₄H₁₀N* + H₂ → BuNH₂ + H*", "doubts": ["Some of these results are doubtful; see the notes after them."], "reaction_energy_with_the_by_product_in_the_gas_eV": {"r²SCAN+rVV10": 0.3, "rev-vdW-DF2": 0.24, "optB88-vdW": 0.37, "spread": "0.13 eV (43%)"}, "vibrations": "calculated", "notes_on_the_results": {"doubts": ["This is of H₂'s binding. No bound state of the whole molecule was found.", "The layer is crowded, in that its weakest molecule gains 0.6 eV less than a lone one in r²SCAN+rVV10. Any one molecule's loss can relieve that, so a fast loss may only thin the layer."]}}}, "SiOCH": {"form": "a layer of C₄H₁₀N from BuNH₂, held by N–Si bonds, in place of some of the face's OH (BuNH₂ + OH* → C₄H₁₀N* + H₂O)", "doubts": ["Some of these results are doubtful; see the notes after them."], "molecules_in_the_cell": 1, "molecules_per_nm2": 0.7, "height_Å": 0.9, "bonds_to_the_face": {"N–Si": {"for_each_molecule": 1.0, "mean_Å": 1.68}}, "share_of_the_face_hidden_from_above": 0.22, "widest_opening_from_above_Å": 9.0, "face's_protons_left_in_the_cell": {"O–H": 1}, "energy_of_adding_the_first_eV": {"r²SCAN+rVV10": 0.1, "rev-vdW-DF2": 0.07, "optB88-vdW": -0.1, "HSE06-D3(BJ)": -0.03, "ωB97M-V": -0.01, "spread": "0.20 eV (200%)"}, "notes_on_the_results": {"doubts": ["By r²SCAN+rVV10 this form wouldn't be taken up in 100 s at 100 Pa and then stay for a second, between 100 and 300 °C, so the layer may not form.", "The layer that we call full hides 22% of the face, not counting the face's own groups, and has an opening 9.0 Å wide. Molecules in another form might fill that."]}}}, "precursor_on_a_full_layer": {"Ru(0001)": {"note": "These take the layer as given, though r²SCAN+rVV10 doesn't show it to stay at 250 or 350 °C.", "cell": "1.57 nm², with 160 atoms in the slab and its layer, 2×2 k-points and a cutoff of 510 eV", "not_searched": ["The clean face's reaction Ru(EtCp)₂ → Ru(EtCp)* + EtCp* wasn't searched here."], "whole_molecule": {"held_by": "no bond or hydrogen bond, going by distances", "shortest_distances_Å": {"its H to an inhibitor's H": 2.05}, "height_of_its_Ru_above_the_undisturbed_layer's_highest_heavy_atom_Å": 2.1, "bader_charge_of_the_bound_molecule_e": -0.02, "binding_energy_eV": {"r²SCAN+rVV10": -0.91, "rev-vdW-DF2": -0.76, "optB88-vdW": -1.04, "spread": "0.28 eV (31%)"}, "vibrations": "estimated", "desorption": {"log10_prefactor_per_second_at_250_C": 18.2, "log10_rate_constant_per_second": {"r²SCAN+rVV10": [8.8, 10.6, 11.8], "rev-vdW-DF2": [10.6, 12.0, 13.0], "optB88-vdW": [7.2, 9.3, 10.7], "spread": [3.4, 2.7, 2.3]}}}, "fastest_reaction_by_r²SCAN+rVV10_at_250_C": {"equation": "Ru(EtCp)₂ → C₁₄H₁₇Ru* + H*, by C–H scission", "doubts": ["Some of these results are doubtful; see the notes after them."], "sort": "scission of one of its C–H bonds", "lengths_at_its_top_Å": {"C–H, parting": 1.48}, "barrier_eV": {"r²SCAN+rVV10": 1.09, "rev-vdW-DF2": 1.19, "optB88-vdW": 1.35, "spread": "0.26 eV (24%)"}, "top_eV": {"r²SCAN+rVV10": 0.18, "rev-vdW-DF2": 0.43, "optB88-vdW": 0.31, "spread": "0.25 eV (139%)"}, "reaction_energy_eV": {"r²SCAN+rVV10": -0.7, "rev-vdW-DF2": -0.37, "optB88-vdW": -0.5, "spread": "0.33 eV (47%)"}, "vibrations": "estimated", "log10_prefactor_per_second_at_250_C": 12.1, "notes_on_the_results": {"doubts": ["By r²SCAN+rVV10 at 250 °C its H could return within a second, so its rate holds only if that H is carried off.", "Its saddle wasn't followed down to the reactants and the products."]}}, "log10_rate_of_the_fastest_reaction_per_site_per_second": {"r²SCAN+rVV10": [-2.8, -2.7, -2.6], "rev-vdW-DF2": [-5.8, -5.2, -4.7], "optB88-vdW": [-4.4, -4.0, -3.7], "spread": [3.0, 2.5, 2.1]}, "other_reactions": [{"equation": "[C₄H₉N]H* + Ru(EtCp)₂ → [C₄H₉N]Ru(EtCp)* + EtCpH, where the inhibitor's group is in square brackets", "doubts": ["Some of these results are doubtful; see the notes after them."], "r²SCAN+rVV10": {"top_eV": 2.09, "reaction_energy_with_the_by_product_in_the_gas_eV": 0.72}, "notes_on_the_results": {"doubts": ["Its saddle wasn't followed down to the reactants and the products."]}}]}, "SiOCH": "It wasn't calculated, since this layer isn't shown to stay at any of these temperatures, by any of the methods."}, "precursor_on_a_layer_with_one_molecule_missing": {"Ru(0001)": {"note": "These take the layer as given, though r²SCAN+rVV10 doesn't show it to stay at 250 or 350 °C.", "cell": "1.57 nm², with 145 atoms in the slab and its layer, 2×2 k-points and a cutoff of 510 eV", "not_searched": ["The clean face's reaction Ru(EtCp)₂ → Ru(EtCp)* + EtCp* wasn't searched here.", "The products of an attack at the N that anchors the inhibitor, with a ligand going to the face's Ru didn't keep their bonds as DFT relaxed them."], "whole_molecule": {"held_by": "bonding of its Ru to the face's Ru and bonding of its C to the face's Ru", "shortest_distances_Å": {"its C to the face's Ru": 2.11, "its Ru to the face's Ru": 2.59}, "height_of_its_Ru_above_the_undisturbed_layer's_highest_heavy_atom_Å": -2.1, "bader_charge_of_the_bound_molecule_e": -0.62, "binding_energy_eV": {"r²SCAN+rVV10": -1.57, "rev-vdW-DF2": -1.16, "optB88-vdW": -1.21, "spread": "0.41 eV (26%)"}, "vibrations": "estimated", "desorption": {"log10_prefactor_per_second_at_250_C": 19.7, "log10_rate_constant_per_second": {"r²SCAN+rVV10": [1.5, 5.0, 7.4], "rev-vdW-DF2": [6.4, 9.0, 10.7], "optB88-vdW": [5.7, 8.4, 10.2], "spread": [4.9, 4.0, 3.3]}}}, "fastest_reaction_by_r²SCAN+rVV10_at_250_C": {"equation": "Ru(EtCp)₂ → C₁₄H₁₇Ru* + H*, by C–H scission", "doubts": ["Some of these results are doubtful; see the notes after them."], "sort": "scission of one of its C–H bonds", "lengths_at_its_top_Å": {"C–H, parting": 1.43}, "barrier_eV": {"r²SCAN+rVV10": 0.24, "rev-vdW-DF2": 0.14, "optB88-vdW": 0.19, "spread": "0.10 eV (42%)"}, "top_eV": {"r²SCAN+rVV10": -1.33, "rev-vdW-DF2": -1.01, "optB88-vdW": -1.02, "spread": "0.32 eV (24%)"}, "reaction_energy_eV": {"r²SCAN+rVV10": -2.84, "rev-vdW-DF2": -2.45, "optB88-vdW": -2.45, "spread": "0.39 eV (14%)"}, "vibrations": "estimated", "log10_prefactor_per_second_at_250_C": 12.7, "notes_on_the_results": {"doubts": ["Its saddle wasn't followed down to the reactants and the products.", "Its own way in had a hump, which isn't counted, since in the learned potential another pose gets to the face more easily. No path between the two was searched.", "The search moved inhibitors by up to 1.6 Å across the face, and the energies include that. No barrier to those moves was calculated, so the layer may block more than this shows."]}}, "log10_rate_of_the_fastest_reaction_per_site_per_second": {"r²SCAN+rVV10": [4.2, 4.1, 4.1], "rev-vdW-DF2": [4.2, 4.1, 4.1], "optB88-vdW": [4.2, 4.1, 4.1], "spread": [0.0, 0.0, 0.0]}}, "SiOCH": "It wasn't calculated, since this layer isn't shown to stay at any of these temperatures, by any of the methods."}, "comparison": {"about": "These are calculated steps on ideal slabs, and no forecast of whether or where a film grows, even where the methods agree. A rule that we built on such steps called 22 of 50 published cases of selective deposition rightly (44%), where always saying “no selectivity” gets 25. What follows comes from the same states as the rates above. The precursor's uptake is how often an empty site gains it for at least a second. Where the bound molecule stays that long, every collision is assumed to count, less any that a calculated saddle before that state turns back. Otherwise it's the collisions times the chance of its likeliest reaction that leaves its central atom there. It has a range where a product can fall back or carry that atom off, or where the whole molecule, if it ignored its neighbours, would fill most sites but leaves within a second, as the further step that uses that state up takes a second or no time. Where r²SCAN+rVV10 has a by-product leave within that second, its calculated exit is the further step, and gives no range. By our own criterion the inhibitor stays where a lone molecule takes the layer's form within 100 s at 100 Pa, and then can't return to the gas within a second. A form that loses an H to a metal, or an acidic one to a bare metallic nitride's N or a metal's adsorbed O (whose hop to the metal is assumed), stays instead unless it's over 0.2 eV uphill in free energy, with that H adsorbed or gone as H₂ at 0.1 Pa, and always where we lack the H's energy. The layer is then taken to be complete, unless heat removes one of its molecules, or takes one over the top of a scission on a metal (other than a β hydrogen's), within a second, which may only thin it, and the precursor then has no rate. Nor has it where a form that wouldn't last crosses such a top, or loses one of two fragments other than H, sooner than it returns to the gas. Otherwise, where no form stays the surface is taken to be clean, though a few molecules may still break there, and where only another form does, whose layer wasn't calculated, the precursor has no rate. A layer is full by our own cut-off on what a further molecule gains, and a missing molecule's site is as it was before the inhibitor came. Further bonds, cross-links and reactions of a molecule's leftover ligands are left out, and only a few sorts of loss were searched. A form that has given off a by-product is assumed not to return, though on a hydroxylated oxide it might, by taking a neighbouring OH's proton.", "the_inhibitor's_fate": {"Ru(0001)": {"note": "These leave out a possible way of decomposing, which wasn't searched.", "r²SCAN+rVV10": ["stays but loses a further H", "thins or decomposes", "thins or decomposes"], "rev-vdW-DF2": ["thins or decomposes", "thins or decomposes", "thins or decomposes"], "optB88-vdW": ["thins or decomposes", "thins or decomposes", "thins or decomposes"]}, "SiOCH": {"r²SCAN+rVV10": ["reacts too slowly to stay", "reacts too slowly to stay", "reacts too slowly to stay"], "rev-vdW-DF2": ["reacts too slowly to stay", "reacts too slowly to stay", "reacts too slowly to stay"], "optB88-vdW": ["reacts too slowly to stay", "reacts too slowly to stay", "reacts too slowly to stay"], "HSE06-D3(BJ)": ["reacts too slowly to stay", "reacts too slowly to stay", "reacts too slowly to stay"], "ωB97M-V": ["reacts too slowly to stay", "reacts too slowly to stay", "reacts too slowly to stay"]}}, "log10_of_the_precursor's_uptake_on_Ru(0001)_over_that_on_SiOCH": {"without the inhibitor": {"r²SCAN+rVV10": ["18.8 to 22.8", 18.6, 15.6], "rev-vdW-DF2": ["19.1 to 22.0", 17.8, 15.0], "optB88-vdW": ["14.4 to 18.1", 14.7, 12.4], "spread": [4.7, 3.9, 3.2]}}, "at_250_C": {"without the inhibitor": "By r²SCAN+rVV10, on Ru(0001) the precursor binds by 3.2 eV and stays, and is assumed to be taken up at every collision, which is an upper limit, as any barrier on its way in is left out. On Ru(0001) its bound state already has a bond far longer than in the gas, and so is partly reacted. On SiOCH the precursor is taken up by reacting (O–H* + Ru(EtCp)₂ → O–Ru(EtCp)* + EtCpH), at under 10^-10 s⁻¹. On SiOCH part of that reaction's way has no calculated top, so the rate may be too high. Its calculated uptake is at least tenfold faster on Ru(0001) by all 3 methods."}}, "run_times": {"about": "Measured hours of all the calculations that this pair draws on, most of which other records share. A card is a GPU.", "programs": ["dft", "dft", "PET-MAD-S 1.6.0", "simple-dftd3 1.7"], "r²SCAN+rVV10": {"core_hours": 2733.03, "card_hours": 0.3}, "rev-vdW-DF2": {"core_hours": 203.87}, "optB88-vdW": {"core_hours": 238.02}, "HSE06-D3(BJ)": {"core_hours": 0.33, "card_hours": 0.09}, "ωB97M-V": {"core_hours": 0.82, "card_hours": 0.17}, "searches, and other runs": {"core_hours": 497.02, "card_hours": 0.23}}}